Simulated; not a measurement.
{"formula": "NaLiReCl6", "space_group": "P-31c", "property": "band gap", "method": {"name": "HSE06, without phonons or spin–orbit coupling", "program": "dft", "known_error": "In our one test on a magnet of a 4d or 5d metal HSE06's gap was about 2 eV wider than the measured one, and in 44 magnetic insulators of 3d metals it missed by 0.7 eV on average."}, "notes": ["Whether the gap is direct is judged in the zone of the magnetic cell, which is twice as large as the crystal's primitive cell and folds its bands.", "Excitations within a partly filled d shell can absorb light far below this gap.", "Spin–orbit coupling, which is left out, may change this gap.", "The remaining notes are on the crystal's structure and ground state.", "The magnetic orders were compared without spin–orbit coupling, which is strong on Re, and can change which is lowest.", "r²SCAN can choose the wrong magnetic order, or give one to a crystal that really has none."], "caution": "The crystal's structure or ground state is in some doubt; see the notes after the results.", "structure": {"cell": {"a": 6.351, "c": 12.081}, "sites": [["Na", "2b", 0, 0, 0], ["Li", "2c", "1/3", "2/3", 0.25], ["Re", "2d", "2/3", "1/3", 0.25], ["Cl", "12i", 0.0211, 0.3698, 0.6371]], "relaxed_in": "r²SCAN", "starting_structure": "a calculated one from the Alexandria database"}, "values": {"band_gap_eV": 3.04, "gap_type": "indirect, but nearly direct", "least_direct_gap_eV": 3.05, "band_gap_with_spin_orbit_eV": null}, "ground_state": {"method": "r²SCAN", "program": "dft", "energy_above_hull_meV_per_atom": 0, "band_gap_eV": 1.95, "band_gap_with_spin_orbit_eV": 1.74, "magnetic_order": "antiferromagnetic"}, "notes_on_the_results": {"notes": ["HSE06 with spin–orbit coupling isn't set up here for magnets. The change that the coupling makes in r²SCAN would leave a gap of 2.83 eV, but what it does to this partly filled shell there needn't hold in HSE06.", "The remaining notes are on the crystal's structure and ground state.", "The ground state's band edges weren't searched for again with spin–orbit coupling, so its gap with that may be too wide."]}, "run_times": {"this_property": ["HSE06 single point with band energies (36 atoms, 8 k-points, bands at 4 k-points, spin-polarised): 85 s on 32 vCPUs (Intel Xeon)."]}}